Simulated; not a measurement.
{"formula": "WSi2", "space_group": "P6_222", "property": "band gap under pressure", "method": {"name": "r²SCAN, from cells of slightly less and more volume with the shape and atoms relaxed, at 0 K", "program": "dft", "known_error": "In our tests of r²SCAN on nine mostly stiff crystals without moments, the gap's dE/d ln V was on average 1.0 eV from the measured one and its dE/dP 7 meV per GPa, though a soft crystal's error per GPa can be many times that."}, "notes": ["The slopes leave out spin–orbit coupling, which can change them.", "The remaining notes are on the crystal's structure and ground state.", "A real form can lie above another if it is made at high pressure or temperature. DFT can also misrank two forms, as r²SCAN puts rutile above anatase, and hcp Co above bcc.", "In an intermetallic compound, boride, carbide or silicide of a transition metal, the gap in r²SCAN can be too wide as well as too narrow."], "caution": "Some of these results are doubtful; see the notes after them.", "structure": {"cell": {"a": 4.579, "c": 6.609}, "sites": [["W", "3c", 0.5, 0, 0], ["Si", "6i", 0.1636, 0.3272, 0]], "relaxed_in": "r²SCAN", "starting_structure": "a calculated one from the Materials Project"}, "values": {"gap_slope_with_pressure_meV_per_GPa": -0.8, "gap_slope_with_log_volume_eV": 0.19, "least_direct_gap_slope_with_log_volume_eV": -1.05, "hydrostatic_bulk_modulus_GPa": 237}, "measured": ["Measured on WSi2 (I4/mmm): bulk modulus 222 GPa."], "ground_state": {"method": "r²SCAN", "program": "dft", "energy_above_hull_meV_per_atom": 72, "band_gap_eV": 0.13, "band_gap_with_spin_orbit_eV": 0.1, "magnetic_order": "none"}, "notes_on_the_results": {"notes": ["With 1% less and more volume (steps of 0.01 in ln V), and the shape and atoms relaxed, the pressure changes by +2.43 and −2.32 GPa, which is a bulk modulus of 237 GPa. Each 1% of volume changes a by 0.35% and c by 0.29%.", "The r²SCAN gap changes by −2 meV when squeezed and by +2 meV when stretched, so dE/d ln V is 0.19 eV and dE/dP is −0.8 meV per GPa.", "The least direct gap changes by +10 meV when squeezed and by −11 meV when stretched, so its dE/d ln V is −1.05 eV and its dE/dP is 4.4 meV per GPa.", "A slope of under 1 eV in the volume is within the method's error, so even its sign is unsure.", "The remaining notes are on the crystal's structure and ground state.", "The crystal lies 72 meV per atom above another structure of this formula, a measured one (COD 1532195) in space group I4/mmm."]}, "run_times": {"this_property": ["r²SCAN relaxation in a fixed cell, 5 runs (9 atoms, 384 k-points): from 19 s (1 step) to 31 s (2 steps) on 4 vCPUs (Intel Xeon), summing to 1.9 min.", "r²SCAN single point with band energies, 2 runs (9 atoms, 245 k-points, bands at 95 k-points): 19 s each on 4 vCPUs (Intel Xeon).", "Together these used 10 vCPU-minutes."]}}